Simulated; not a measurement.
{"formula": "Cr2NiPt5", "space_group": "Pbam", "property": "electric field gradients and quadrupole couplings", "method": {"name": "r²SCAN", "program": "our DFT code", "known_error": "These runs use our DFT code's usual PAW data, as the ground state did."}, "notes": ["The gradients are for atoms at rest. Vzz is the tensor's principal value of largest size. A coupling is the size of eQVzz/h, for the isotope's tabulated quadrupole moment Q (Stone, IAEA, INDC(NDS)-0833, 2021). A site's number counts its element's sites in the structure's order.", "Spin–orbit coupling is left out, which can move the gradients at and beside Pt. In our tests it moved some heavy elements' by next to nothing, and Bi's in Bi₂Se₃ by over half.", "The gradients are those of the magnetic state, whose order, uneven filling of the orbitals or slight distortion can give a site a gradient or an asymmetry that the structure's symmetry forbids. Where it makes a site's atoms differ, the largest is given. An NQR line leaves out the hyperfine field of that order, which would split it.", "The remaining notes are on the crystal's structure and ground state.", "r²SCAN puts the magnetic metals Cr, Fe and Co too low in energy beside many of their compounds, so one that has been made can seem unstable, most of all where that element is among its competing phases.", "r²SCAN can give a metal moments that are too large, or that the real one lacks, and can choose the wrong order."], "caution": "Some of these results are doubtful; see the notes after them.", "values": {"sites": {"Cr": {"Vzz_1e21_V_per_m2": 0.83, "asymmetry": 0.12, "isotope": "53Cr", "quadrupole_coupling_size_MHz": 3.0, "highest_NQR_line_MHz": 1.5}, "Ni": {"Vzz_1e21_V_per_m2": 2.71, "asymmetry": 0.05, "isotope": "61Ni", "quadrupole_coupling_size_MHz": 10.6, "highest_NQR_line_MHz": 5.32}, "Pt1": {"Vzz_1e21_V_per_m2": 6.27, "asymmetry": 0.59, "Vzz_axis": "at 46° to its shortest bond (to Cr)"}, "Pt2": {"Vzz_1e21_V_per_m2": -5.55, "asymmetry": 0.74, "Vzz_axis": "along c"}, "Pt3": {"Vzz_1e21_V_per_m2": -6.86, "asymmetry": 0.46, "Vzz_axis": "at 58° to its shortest bond (to Ni)"}}}, "structure": {"cell": {"a": 5.443, "b": 10.837, "c": 3.884}, "sites": [["Cr", "4g", 0.2369, 0.3724, 0], ["Ni", "2b", 0, 0, 0.5], ["Pt", "2d", 0, 0.5, 0.5], ["Pt", "4g", 0.2325, 0.1174, 0], ["Pt", "4h", 0.0204, 0.7572, 0.5]], "relaxed_in": "r²SCAN", "starting_structure": "a guess, made by putting other elements into another crystal's structure, and relaxing or resizing it with learned potentials"}, "ground_state": {"method": "r²SCAN", "program": "our DFT code", "energy_above_hull_meV_per_atom": 28, "magnetic_order": "ferrimagnetic"}, "notes_on_the_results": {"notes": ["By Löwdin's projections in our DFT code, Pt1's d orbitals hold 8.99 electrons, and dxy + dx²−y² − (dxz + dyz)/2 − dz² is −0.09, with z along the axis of Vzz; Pt2's d orbitals hold 8.98 electrons, and dxy + dx²−y² − (dxz + dyz)/2 − dz² is +0.03, with z along the axis of Vzz; Pt3's d orbitals hold 8.98 electrons, and dxy + dx²−y² − (dxz + dyz)/2 − dz² is +0.04, with z along the axis of Vzz. These counts move charge from anions to cations, so they compare only between sites with like neighbours, and to about 0.03 electron. A positive imbalance makes Vzz more positive, but uneven p orbitals, which aren't counted, often outweigh it.", "The gradient at Pt1, Pt2 and Pt3 is what is left of large parts that cancel.", "The gradient at Ni is less sure than the known error says. In our repeats of gradients over 0.3 × 10²¹ V/m² that passed our other checks, our DFT code's and VASP's sizes differed by over a quarter at 17 of 48 sites of Ni, against 4% of the sites of most other elements.", "At Cr and Ni, a coarser mesh of k-points may change the gradient by up to a quarter, or by 0.04 × 10²¹ V/m² where it is small.", "We haven't compared a gradient at Pt1, Pt2 and Pt3 with measurement, so the known error doesn't cover it."]}, "run_times": {"this_property": ["Our DFT code, r²SCAN single point with electric field gradients (16 atoms, 800 k-points, spin-polarised): 4.2 min on 16 vCPUs (Intel Xeon).", "Our DFT code, r²SCAN single point with electric field gradients on a coarser k-mesh as a check (16 atoms, 420 k-points, spin-polarised): 2.3 min on 16 vCPUs (Intel Xeon).", "Our DFT code, r²SCAN single point (16 atoms, 448 k-points, spin-polarised): 93 s on 16 vCPUs (AMD EPYC).", "Together these used 2.1 vCPU-hours."]}}